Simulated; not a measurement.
{"formula": "Hf3Si", "space_group": "Pm-3m", "property": "surface energy and work function", "of": {"face": "(1 1 1)", "termination": "Hf3Si, with Hf3Si at 2.46 Å beneath it as cut"}, "method": {"name": "r²SCAN on a slab", "program": "dft", "known_error": "In our r²SCAN tests, work functions were 0.2 eV too low on average and up to 0.7 (37 faces of 16 crystals), and five elements' mean surface energies within 21% of measurement; compounds' are untested."}, "notes": ["The surface stress is rough: in our test on one face of a metal, it went from 0.8 to 1.9 N/m with the mesh and the thickness.", "The cut breaks 19.2 Hf–Hf (3.01 Å) and 19.2 Hf–Si (3.01 Å) bonds per nm², for the two new faces together.", "The slab is bare and stoichiometric. A learned potential (PET-OMat) chose its cut and starting positions, from which r²SCAN relaxed it. A reconstruction may have been missed, and no other thickness was tried.", "The values leave out spin–orbit coupling."], "caution": "The crystal's structure or ground state is in some doubt; see the notes after the results.", "structure": {"cell": {"a": 4.253}, "sites": [["Hf", "3c", 0, 0.5, 0.5], ["Si", "1a", 0, 0, 0]], "relaxed_in": "r²SCAN", "starting_structure": "a guess, made by putting other elements into a known structure and scaling its cell", "slab": {"atoms": 24, "thickness_A": 14.7, "surface_cell": {"a": 6.01, "b": 6.01, "gamma": 60.0}}}, "values": {"surface_energy_J_per_m2": 1.72, "work_function_eV": 4.08, "tensile_surface_stress_averaged_over_directions_N_per_m": 1.8, "outer_atoms_move_out_from_slab_middle_A": {"Hf": -0.07, "Si": -0.05}}, "ground_state": {"method": "r²SCAN", "program": "dft", "energy_above_hull_meV_per_atom": 307, "magnetic_order": "none"}, "notes_on_the_results": {"notes": ["The remaining notes are on the crystal's structure and ground state.", "Another structure of this formula, one built by analogy with a form of Hf₃Ge, in space group P4_2/n, lies 268 meV per atom below the crystal."]}, "run_times": {"this_property": ["The learned potential PET-OMat, first guess at the structure, which DFT may not use (4 atoms): 7 s on 4 vCPUs (AMD EPYC).", "The learned potential PET-OMat, screening and relaxations of candidate slabs, 3 runs (at most 112 atoms): from 30 s (1 face) to 2.3 min (8 faces) on 16 vCPUs, summing to 3.5 min.", "r²SCAN relaxation in a fixed cell, 5 runs (cell with vacuum): from 18 s (24 atoms, 36 k-points, 4 steps) to 72 s (40 atoms, 30 k-points, 5 steps) on 16 vCPUs (AMD EPYC), summing to 3.6 min.", "r²SCAN single point, 4 runs (cell with vacuum): from 16 s (24 atoms, 81 k-points) to 60 s (40 atoms, 63 k-points) on 16 vCPUs (AMD EPYC), summing to 2.5 min.", "r²SCAN single point, 5 runs: from 14 s (4 atoms, 2,704 k-points) to 99 s (16 atoms, 169 k-points, cell with vacuum) on 4 vCPUs (AMD EPYC), summing to 4.0 min.", "Together these used 2.8 vCPU-hours.", "These runs were for 5 cuts of its faces together."]}}